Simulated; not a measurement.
{"material": "amorphous Al₀.₇Ga₀.₃O₁.₅ on 4H-SiC", "family": "amorphous insulators on GaN and silicon carbide", "design": {"channel": "4H-SiC", "host": "Al", "guest": "Ga", "share": 0.3, "nitrogen": 0}, "what": "one periodic stack of amorphous Al₀.₇Ga₀.₃O₁.₅ and 4H-SiC(0001), with two interfaces", "formula": "Al32Ga14C120H24O81Si120", "method": "Quenched from the melt with the learned potential PET-MAD, and partly relaxed in r²SCAN with the channel's inner planes held. The barriers use this stack's line-up, HSE06 edges for the channel, and dielectric-dependent PBE0 edges for the vibrating glass. The channel is two mirrored halves, whose backs are capped with hydrogen and face each other across a gap.", "check_against_measurements": {"summary": "Barriers for holes were compared with 18 photoemission values from three groups, mostly of simple oxides on GaN. A change of insulator within one group's values was 0.63 eV off, against 1.03 eV for predicting no change, but among the metal oxides alone it was hardly better than predicting no change. Barriers for electrons failed the same check (1.6 eV off, no better than no change), and oxynitrides, the interface's own dipole and the other properties are unchecked.", "properties": {"barrier for holes": {"bar": "missed, with an error in a change of 0.63 eV, where 0.5 was allowed and predicting no change gives 1.03", "least_change_taken_as_resolved": "0.65 eV"}}, "failed": {"barrier for electrons": "an error in a change of 1.63 eV, against a bar of 0.50 and 1.60 for predicting no change"}}, "known_limit": "Against 12 measured cases on GaN and SiC, ten of this method's conduction edges were within about 0.8 eV, as often high as low. MgO's was about 3 eV too low, and that of an oxide of Al and Ti 1.5 eV too high. So a change in the barrier for electrons between insulators was no better than predicting none.", "caveats": ["By our own rule, a cell is partly crystallised if its cations' strongest Bragg peak is over half a perfect crystal's. Glassy ones have 0.15 to 0.4 of it, and some lie between.", "The hybrid's gaps of these glasses can miss those of real films by about 2 eV either way. Silica's is 9.9 eV against a measured 8.9 (Afanas'ev and Stesmans, 2000), and MgO's barriers on GaN are 2.3 eV for holes and 0.1 for electrons, against a measured 1.2 and 2.8 (Supardan and colleagues, 2019)."], "against_photoemission": "This very pair wasn't compared. In the check's Al₂O₃ on 4H-SiC, the insulator's conduction edge over the channel's valence edge is 0.82 eV below one group's measured value, and the barrier for holes is 0.71 eV above one group's measured value. This design may miss by another amount.", "quench_ps": 13.8, "partly_crystallised": false, "strongest_bragg_peak_of_the_cations": 0.213, "barriers_ev": {"electrons": -0.242, "holes": 3.317}, "r2scan_gap_at_one_k_point_ev": 2.093, "largest_force_left_ev_angstrom": 0.11, "structure_from_learned_potential": {"lattice_angstrom": [[9.228, 5.328, 0.0], [-9.228, 5.328, 0.0], [0.0, 0.0, 44.528]], "sites_fractional": [["Si", 0.0054, 0.5027, 0.6156], ["Si", 0.1653, 0.8331, 0.615], ["Si", 0.0023, 0.0014, 0.6182], ["Si", 0.1641, 0.3291, 0.6184], ["Si", 0.3351, 0.6714, 0.6157], ["Si", 0.3395, 0.1668, 0.6169], ["Si", 0.502, 0.5001, 0.6135], ["Si", 0.6608, 0.8258, 0.6165], ["Si", 0.5075, 0.0019, 0.6146], ["Si", 0.6741, 0.336, 0.6135], ["Si", 0.8342, 0.6668, 0.6149], ["Si", 0.8341, 0.1719, 0.6168], ["C", 0.1682, 0.669, 0.6008], ["C", 0.3358, 0.0002, 0.6023], ["C", 0.1697, 0.1657, 0.6035], ["C", 0.3317, 0.4993, 0.6031], ["C", 0.5014, 0.8335, 0.6005], ["C", 0.5015, 0.3321, 0.6008], ["C", 0.668, 0.6657, 0.6002], ["C", 0.8334, 0.0001, 0.6045], ["C", 0.6704, 0.1685, 0.6001], ["C", 0.8393, 0.5036, 0.6008], ["C", 0.0005, 0.8365, 0.6018], ["C", 0.0029, 0.334, 0.6017], ["Si", 0.1668, 0.667, 0.5589], ["Si", 0.3337, 0.0002, 0.5594], ["Si", 0.1669, 0.1663, 0.56], ["Si", 0.3321, 0.4996, 0.5597], ["Si", 0.5002, 0.8332, 0.5588], ["Si", 0.4998, 0.3326, 0.5587], ["Si", 0.6669, 0.6666, 0.5586], ["Si", 0.8334, 0.0, 0.5603], ["Si", 0.6676, 0.1668, 0.5585], ["Si", 0.8346, 0.5008, 0.5587], ["Si", 0.9999, 0.8343, 0.5592], ["Si", 0.0006, 0.3334, 0.5595], ["C", 0.1667, 0.5, 0.5449], ["C", 0.3333, 0.8333, 0.5449], ["C", 0.1667, 1.0, 0.5449], ["C", 0.3333, 0.3333, 0.5449], ["C", 0.5, 0.6667, 0.5449], ["C", 0.5, 0.1667, 0.5449], ["C", 0.6667, 0.5, 0.5449], ["C", 0.8333, 0.8333, 0.5449], ["C", 0.6667, 1.0, 0.5449], ["C", 0.8333, 0.3333, 0.5449], ["C", 0.0, 0.6667, 0.5449], ["C", 0.0, 0.1667, 0.5449], ["Si", 0.1667, 0.5, 0.5024], ["Si", 0.3333, 0.8333, 0.5024], ["Si", 0.1667, 1.0, 0.5024], ["Si", 0.3333, 0.3333, 0.5024], ["Si", 0.5, 0.6667, 0.5024], ["Si", 0.5, 0.1667, 0.5024], ["Si", 0.6667, 0.5, 0.5024], ["Si", 0.8333, 0.8333, 0.5024], ["Si", 0.6667, 1.0, 0.5024], ["Si", 0.8333, 0.3333, 0.5024], ["Si", 0.0, 0.6667, 0.5024], ["Si", 0.0, 0.1667, 0.5024], ["C", 0.1667, 0.6667, 0.4882], ["C", 0.3333, 0.0, 0.4882], ["C", 0.1667, 0.1667, 0.4882], ["C", 0.3333, 0.5, 0.4882], ["C", 0.5, 0.8333, 0.4882], ["C", 0.5, 0.3333, 0.4882], ["C", 0.6667, 0.6667, 0.4882], ["C", 0.8333, 0.0, 0.4882], ["C", 0.6667, 0.1667, 0.4882], ["C", 0.8333, 0.5, 0.4882], ["C", 0.0, 0.8333, 0.4882], ["C", 0.0, 0.3333, 0.4882], ["Si", 0.1667, 0.6667, 0.4458], ["Si", 0.3333, 0.0, 0.4458], ["Si", 0.1667, 0.1667, 0.4458], ["Si", 0.3333, 0.5, 0.4458], ["Si", 0.5, 0.8333, 0.4458], ["Si", 0.5, 0.3333, 0.4458], ["Si", 0.6667, 0.6667, 0.4458], ["Si", 0.8333, 0.0, 0.4458], ["Si", 0.6667, 0.1667, 0.4458], ["Si", 0.8333, 0.5, 0.4458], ["Si", 0.0, 0.8333, 0.4458], ["Si", 0.0, 0.3333, 0.4458], ["C", 1.0, 0.5, 0.4318], ["C", 0.1667, 0.8333, 0.4318], ["C", 0.0, 0.0, 0.4318], ["C", 0.1667, 0.3333, 0.4318], ["C", 0.3333, 0.6667, 0.4318], ["C", 0.3333, 0.1667, 0.4318], ["C", 0.5, 0.5, 0.4318], ["C", 0.6667, 0.8333, 0.4318], ["C", 0.5, 1.0, 0.4318], ["C", 0.6667, 0.3333, 0.4318], ["C", 0.8333, 0.6667, 0.4318], ["C", 0.8333, 0.1667, 0.4318], ["Si", 1.0, 0.5, 0.3893], ["Si", 0.1667, 0.8333, 0.3893], ["Si", 0.0, 0.0, 0.3893], ["Si", 0.1667, 0.3333, 0.3893], ["Si", 0.3333, 0.6667, 0.3893], ["Si", 0.3333, 0.1667, 0.3893], ["Si", 0.5, 0.5, 0.3893], ["Si", 0.6667, 0.8333, 0.3893], ["Si", 0.5, 1.0, 0.3893], ["Si", 0.6667, 0.3333, 0.3893], ["Si", 0.8333, 0.6667, 0.3893], ["Si", 0.8333, 0.1667, 0.3893], ["C", 0.1667, 0.6667, 0.3751], ["C", 0.3333, 0.0, 0.3751], ["C", 0.1667, 0.1667, 0.3751], ["C", 0.3333, 0.5, 0.3751], ["C", 0.5, 0.8333, 0.3751], ["C", 0.5, 0.3333, 0.3751], ["C", 0.6667, 0.6667, 0.3751], ["C", 0.8333, 0.0, 0.3751], ["C", 0.6667, 0.1667, 0.3751], ["C", 0.8333, 0.5, 0.3751], ["C", 0.0, 0.8333, 0.3751], ["C", 0.0, 0.3333, 0.3751], ["H", 0.1667, 0.6667, 0.3511], ["H", 0.3333, 0.0, 0.3511], ["H", 0.1667, 0.1667, 0.3511], ["H", 0.3333, 0.5, 0.3511], ["H", 0.5, 0.8333, 0.3511], ["H", 0.5, 0.3333, 0.3511], ["H", 0.6667, 0.6667, 0.3511], ["H", 0.8333, 0.0, 0.3511], ["H", 0.6667, 0.1667, 0.3511], ["H", 0.8333, 0.5, 0.3511], ["H", 0.0, 0.8333, 0.3511], ["H", 0.0, 0.3333, 0.3511], ["Si", 0.0013, 0.5025, 0.0013], ["Si", 0.1691, 0.8406, 0.9998], ["Si", 0.0009, 0.0024, 0.9991], ["Si", 0.1703, 0.3348, 0.0], ["Si", 0.3294, 0.6668, 0.9986], ["Si", 0.3336, 0.1712, 0.0012], ["Si", 0.5017, 0.5039, 0.9994], ["Si", 0.6651, 0.838, 0.9978], ["Si", 0.4991, 0.0021, 0.0006], ["Si", 0.6731, 0.3387, 0.9999], ["Si", 0.8357, 0.6702, 0.0002], ["Si", 0.836, 0.171, 0.9988], ["C", 0.1678, 0.6719, 0.0137], ["C", 0.3348, 0.0038, 0.0147], ["C", 0.1655, 0.1675, 0.0147], ["C", 0.3348, 0.5032, 0.0137], ["C", 0.4983, 0.8339, 0.0131], ["C", 0.5028, 0.3377, 0.0136], ["C", 0.6683, 0.6715, 0.0127], ["C", 0.8332, 0.0015, 0.0128], ["C", 0.6673, 0.1677, 0.0138], ["C", 0.8367, 0.5054, 0.0152], ["C", 0.0013, 0.8365, 0.0136], ["C", 0.0029, 0.3359, 0.0139], ["Si", 0.1671, 0.6678, 0.0564], ["Si", 0.3336, 0.0004, 0.0569], ["Si", 0.166, 0.1667, 0.0567], ["Si", 0.3336, 0.5006, 0.0563], ["Si", 0.4997, 0.8331, 0.0561], ["Si", 0.5006, 0.3343, 0.0563], ["Si", 0.6669, 0.6677, 0.056], ["Si", 0.8332, 0.0001, 0.0558], ["Si", 0.6668, 0.1667, 0.0563], ["Si", 0.8338, 0.5011, 0.0569], ["Si", 0.0003, 0.8339, 0.0564], ["Si", 0.0004, 0.3333, 0.0564], ["C", 0.1667, 0.5, 0.0706], ["C", 0.3333, 0.8333, 0.0706], ["C", 0.1667, 1.0, 0.0706], ["C", 0.3333, 0.3333, 0.0706], ["C", 0.5, 0.6667, 0.0706], ["C", 0.5, 0.1667, 0.0706], ["C", 0.6667, 0.5, 0.0706], ["C", 0.8333, 0.8333, 0.0706], ["C", 0.6667, 1.0, 0.0706], ["C", 0.8333, 0.3333, 0.0706], ["C", 0.0, 0.6667, 0.0706], ["C", 0.0, 0.1667, 0.0706], ["Si", 0.1667, 0.5, 0.1131], ["Si", 0.3333, 0.8333, 0.1131], ["Si", 0.1667, 1.0, 0.1131], ["Si", 0.3333, 0.3333, 0.1131], ["Si", 0.5, 0.6667, 0.1131], ["Si", 0.5, 0.1667, 0.1131], ["Si", 0.6667, 0.5, 0.1131], ["Si", 0.8333, 0.8333, 0.1131], ["Si", 0.6667, 1.0, 0.1131], ["Si", 0.8333, 0.3333, 0.1131], ["Si", 0.0, 0.6667, 0.1131], ["Si", 0.0, 0.1667, 0.1131], ["C", 0.1667, 0.6667, 0.1273], ["C", 0.3333, 0.0, 0.1273], ["C", 0.1667, 0.1667, 0.1273], ["C", 0.3333, 0.5, 0.1273], ["C", 0.5, 0.8333, 0.1273], ["C", 0.5, 0.3333, 0.1273], ["C", 0.6667, 0.6667, 0.1273], ["C", 0.8333, 0.0, 0.1273], ["C", 0.6667, 0.1667, 0.1273], ["C", 0.8333, 0.5, 0.1273], ["C", 0.0, 0.8333, 0.1273], ["C", 0.0, 0.3333, 0.1273], ["Si", 0.1667, 0.6667, 0.1697], ["Si", 0.3333, 0.0, 0.1697], ["Si", 0.1667, 0.1667, 0.1697], ["Si", 0.3333, 0.5, 0.1697], ["Si", 0.5, 0.8333, 0.1697], ["Si", 0.5, 0.3333, 0.1697], ["Si", 0.6667, 0.6667, 0.1697], ["Si", 0.8333, 0.0, 0.1697], ["Si", 0.6667, 0.1667, 0.1697], ["Si", 0.8333, 0.5, 0.1697], ["Si", 0.0, 0.8333, 0.1697], ["Si", 0.0, 0.3333, 0.1697], ["C", 1.0, 0.5, 0.1837], ["C", 0.1667, 0.8333, 0.1837], ["C", 0.0, 0.0, 0.1837], ["C", 0.1667, 0.3333, 0.1837], ["C", 0.3333, 0.6667, 0.1837], ["C", 0.3333, 0.1667, 0.1837], ["C", 0.5, 0.5, 0.1837], ["C", 0.6667, 0.8333, 0.1837], ["C", 0.5, 1.0, 0.1837], ["C", 0.6667, 0.3333, 0.1837], ["C", 0.8333, 0.6667, 0.1837], ["C", 0.8333, 0.1667, 0.1837], ["Si", 1.0, 0.5, 0.2262], ["Si", 0.1667, 0.8333, 0.2262], ["Si", 0.0, 0.0, 0.2262], ["Si", 0.1667, 0.3333, 0.2262], ["Si", 0.3333, 0.6667, 0.2262], ["Si", 0.3333, 0.1667, 0.2262], ["Si", 0.5, 0.5, 0.2262], ["Si", 0.6667, 0.8333, 0.2262], ["Si", 0.5, 1.0, 0.2262], ["Si", 0.6667, 0.3333, 0.2262], ["Si", 0.8333, 0.6667, 0.2262], ["Si", 0.8333, 0.1667, 0.2262], ["C", 0.1667, 0.6667, 0.2403], ["C", 0.3333, 0.0, 0.2403], ["C", 0.1667, 0.1667, 0.2403], ["C", 0.3333, 0.5, 0.2403], ["C", 0.5, 0.8333, 0.2403], ["C", 0.5, 0.3333, 0.2403], ["C", 0.6667, 0.6667, 0.2403], ["C", 0.8333, 0.0, 0.2403], ["C", 0.6667, 0.1667, 0.2403], ["C", 0.8333, 0.5, 0.2403], ["C", 0.0, 0.8333, 0.2403], ["C", 0.0, 0.3333, 0.2403], ["H", 0.1667, 0.6667, 0.2644], ["H", 0.3333, 0.0, 0.2644], ["H", 0.1667, 0.1667, 0.2644], ["H", 0.3333, 0.5, 0.2644], ["H", 0.5, 0.8333, 0.2644], ["H", 0.5, 0.3333, 0.2644], ["H", 0.6667, 0.6667, 0.2644], ["H", 0.8333, 0.0, 0.2644], ["H", 0.6667, 0.1667, 0.2644], ["H", 0.8333, 0.5, 0.2644], ["H", 0.0, 0.8333, 0.2644], ["H", 0.0, 0.3333, 0.2644], ["O", 0.0217, 0.7902, 0.7074], ["O", 0.8094, 0.093, 0.7633], ["O", 0.3237, 0.1619, 0.9647], ["O", 0.2693, 0.243, 0.7048], ["O", 0.9943, 0.271, 0.7041], ["O", 0.5741, 0.0049, 0.8481], ["Al", 0.4389, 0.8626, 0.8268], ["Ga", 0.5321, 0.0579, 0.8861], ["O", 0.6505, 0.8418, 0.9606], ["Al", 0.0079, 0.8317, 0.9331], ["Al", 0.6479, 0.1877, 0.8309], ["O", 0.1485, 0.0391, 0.8137], ["Al", 0.2486, 0.5359, 0.8368], ["O", 0.5085, 0.3607, 0.7511], ["O", 0.9611, 0.8556, 0.7708], ["O", 0.0154, 0.5052, 0.6523], ["Al", 0.1536, 0.3255, 0.8885], ["O", 0.2152, 0.4985, 0.9133], ["O", 0.77, 0.7807, 0.6967], ["O", 0.0101, 0.0009, 0.962], ["Al", 0.5359, 0.2751, 0.7836], ["O", 0.7038, 0.3577, 0.9649], ["O", 0.633, 0.7273, 0.8608], ["Al", 0.3487, 0.6444, 0.7253], ["O", 0.6335, 0.7899, 0.6518], ["O", 0.1277, 0.7282, 0.7557], ["O", 0.0248, 0.6716, 0.9223], ["O", 0.817, 0.5697, 0.7448], ["O", 0.4179, 0.1001, 0.9113], ["Al", 0.8435, 0.3915, 0.7872], ["O", 0.1792, 0.8645, 0.9623], ["Ga", 0.5521, 0.6544, 0.8224], ["O", 0.9984, 0.5032, 0.9644], ["O", 0.368, 0.1833, 0.6548], ["O", 0.4167, 0.8074, 0.7445], ["Al", 0.9324, 0.8203, 0.6759], ["O", 0.9836, 0.3903, 0.763], ["Ga", 0.4106, 0.4195, 0.7239], ["O", 0.7018, 0.4905, 0.9184], ["O", 0.8341, 0.6753, 0.6515], ["O", 0.5251, 0.006, 0.6504], ["Al", 0.9706, 0.9149, 0.8099], ["O", 0.4676, 0.8479, 0.9062], ["Al", 0.5377, 0.3466, 0.667], ["Al", 0.6057, 0.6471, 0.677], ["O", 0.2894, 0.4808, 0.7465], ["O", 0.9925, 0.0276, 0.7165], ["O", 0.1196, 0.2768, 0.7961], ["Al", 0.06, 0.9267, 0.7366], ["O", 0.8656, 0.4163, 0.707], ["Ga", 0.8458, 0.2394, 0.7338], ["O", 0.1428, 0.3043, 0.6548], ["Al", 0.2514, 0.7641, 0.6726], ["O", 0.2756, 0.854, 0.8119], ["Al", 0.283, 0.1241, 0.8876], ["Al", 0.2874, 0.8514, 0.7338], ["O", 0.7085, 0.2858, 0.7568], ["Al", 0.8587, 0.2183, 0.9246], ["Ga", 0.7817, 0.9371, 0.7165], ["Al", 0.3369, 0.0258, 0.9456], ["O", 0.84, 0.1731, 0.9629], ["O", 0.4987, 0.6065, 0.9122], ["Al", 0.9365, 0.3515, 0.675], ["O", 0.4814, 0.9926, 0.9626], ["Al", 0.7413, 0.409, 0.8885], ["O", 0.6799, 0.3437, 0.6497], ["Ga", 0.9224, 0.1703, 0.7989], ["O", 0.1962, 0.6601, 0.7072], ["Al", 0.6966, 0.9197, 0.7809], ["Ga", 0.8018, 0.5791, 0.8232], ["Ga", 0.7741, 0.6978, 0.7614], ["Ga", 0.6647, 0.631, 0.9328], ["Al", 0.5821, 0.9335, 0.9378], ["O", 0.501, 0.5144, 0.9623], ["O", 0.6869, 0.0806, 0.9133], ["O", 0.0099, 0.9983, 0.6571], ["Ga", 0.6741, 0.3899, 0.7258], ["O", 0.7696, 0.5504, 0.8636], ["O", 0.7028, 0.0558, 0.7092], ["O", 0.3643, 0.9319, 0.6961], ["O", 0.6455, 0.2524, 0.8675], ["Ga", 0.3373, 0.1092, 0.7003], ["O", 0.3893, 0.2416, 0.8067], ["Al", 0.0887, 0.1856, 0.6872], ["O", 0.5433, 0.811, 0.8033], ["O", 0.1547, 0.8276, 0.6521], ["Ga", 0.2478, 0.2615, 0.8241], ["O", 0.2027, 0.5743, 0.8006], ["O", 0.838, 0.7823, 0.9099], ["O", 0.0093, 0.2008, 0.9132], ["O", 0.8272, 0.2552, 0.8149], ["O", 0.1882, 0.3287, 0.9634], ["O", 0.8353, 0.1946, 0.653], ["O", 0.3114, 0.6533, 0.9617], ["O", 0.5933, 0.4683, 0.6987], ["Ga", 0.15, 0.6038, 0.9347], ["O", 0.8617, 0.3798, 0.9125], ["Al", 0.7988, 0.73, 0.8718], ["O", 0.3451, 0.0538, 0.8582], ["Al", 0.486, 0.72, 0.8848], ["O", 0.2843, 0.2969, 0.9148], ["O", 0.3308, 0.6874, 0.6519], ["O", 0.908, 0.7858, 0.8385], ["O", 0.5095, 0.104, 0.8017], ["O", 0.841, 0.6736, 0.9623], ["Al", 0.1288, 0.1598, 0.9377], ["Al", 0.1378, 0.696, 0.794], ["Al", 0.1601, 0.4323, 0.7744], ["O", 0.6972, 0.813, 0.7508], ["O", 0.2089, 0.2156, 0.8641], ["O", 0.4597, 0.6029, 0.7039], ["O", 0.5433, 0.2073, 0.6996], ["O", 0.3729, 0.7079, 0.8525], ["O", 0.5135, 0.4921, 0.6504], ["O", 0.6892, 0.637, 0.7994], ["Al", 0.5639, 0.054, 0.6869], ["O", 0.377, 0.4847, 0.8253], ["O", 0.2514, 0.0046, 0.737], ["Ga", 0.9941, 0.6101, 0.7237], ["O", 0.1438, 0.0087, 0.9159], ["Al", 0.846, 0.4963, 0.942], ["Al", 0.3212, 0.0496, 0.8191], ["Al", 0.3442, 0.4689, 0.9358], ["O", 0.9528, 0.5773, 0.8031], ["O", 0.6887, 0.3817, 0.8084], ["O", 0.1173, 0.4024, 0.8572], ["O", 0.8438, 0.9768, 0.8089]]}, "structure_after_r2scan": {"lattice_angstrom": [[9.228, 5.328, 0.0], [-9.228, 5.328, 0.0], [0.0, 0.0, 44.528]], "sites_fractional": [["Si", 0.0036, 0.5007, 0.6156], ["Si", 0.1634, 0.8312, 0.615], ["Si", 0.0002, 0.9994, 0.6181], ["Si", 0.1622, 0.3272, 0.6183], ["Si", 0.3337, 0.6697, 0.6157], ["Si", 0.3373, 0.1647, 0.6166], ["Si", 0.5005, 0.4987, 0.6135], ["Si", 0.659, 0.8244, 0.6165], ["Si", 0.5055, 0.0002, 0.6145], ["Si", 0.6722, 0.3343, 0.6136], ["Si", 0.8321, 0.6649, 0.6148], ["Si", 0.8321, 0.1698, 0.6166], ["C", 0.1666, 0.6671, 0.6009], ["C", 0.334, 0.9984, 0.6024], ["C", 0.1681, 0.164, 0.6037], ["C", 0.3304, 0.4978, 0.6033], ["C", 0.5001, 0.8322, 0.6006], ["C", 0.5, 0.3308, 0.6009], ["C", 0.6664, 0.6643, 0.6003], ["C", 0.8318, 0.9984, 0.6046], ["C", 0.6684, 0.167, 0.6002], ["C", 0.8376, 0.5018, 0.601], ["C", 0.9988, 0.8348, 0.6019], ["C", 0.0013, 0.3323, 0.6017], ["Si", 0.1665, 0.6667, 0.5589], ["Si", 0.3334, 0.9998, 0.5593], ["Si", 0.1667, 0.166, 0.5599], ["Si", 0.3319, 0.4994, 0.5596], ["Si", 0.5001, 0.833, 0.5588], ["Si", 0.4996, 0.3323, 0.5587], ["Si", 0.6667, 0.6665, 0.5586], ["Si", 0.833, 0.9996, 0.5602], ["Si", 0.6674, 0.1667, 0.5585], ["Si", 0.8345, 0.5005, 0.5588], ["Si", 0.9997, 0.834, 0.5592], ["Si", 0.0005, 0.3332, 0.5594], ["C", 0.1667, 0.5, 0.5449], ["C", 0.3333, 0.8333, 0.5449], ["C", 0.1667, 1.0, 0.5449], ["C", 0.3333, 0.3333, 0.5449], ["C", 0.5, 0.6667, 0.5449], ["C", 0.5, 0.1667, 0.5449], ["C", 0.6667, 0.5, 0.5449], ["C", 0.8333, 0.8333, 0.5449], ["C", 0.6667, 1.0, 0.5449], ["C", 0.8333, 0.3333, 0.5449], ["C", 0.0, 0.6667, 0.5449], ["C", 0.0, 0.1667, 0.5449], ["Si", 0.1667, 0.5, 0.5024], ["Si", 0.3333, 0.8333, 0.5024], ["Si", 0.1667, 1.0, 0.5024], ["Si", 0.3333, 0.3333, 0.5024], ["Si", 0.5, 0.6667, 0.5024], ["Si", 0.5, 0.1667, 0.5024], ["Si", 0.6667, 0.5, 0.5024], ["Si", 0.8333, 0.8333, 0.5024], ["Si", 0.6667, 1.0, 0.5024], ["Si", 0.8333, 0.3333, 0.5024], ["Si", 0.0, 0.6667, 0.5024], ["Si", 0.0, 0.1667, 0.5024], ["C", 0.1667, 0.6667, 0.4882], ["C", 0.3333, 0.0, 0.4882], ["C", 0.1667, 0.1667, 0.4882], ["C", 0.3333, 0.5, 0.4882], ["C", 0.5, 0.8333, 0.4882], ["C", 0.5, 0.3333, 0.4882], ["C", 0.6667, 0.6667, 0.4882], ["C", 0.8333, 0.0, 0.4882], ["C", 0.6667, 0.1667, 0.4882], ["C", 0.8333, 0.5, 0.4882], ["C", 0.0, 0.8333, 0.4882], ["C", 0.0, 0.3333, 0.4882], ["Si", 0.1667, 0.6667, 0.4458], ["Si", 0.3333, 0.0, 0.4458], ["Si", 0.1667, 0.1667, 0.4458], ["Si", 0.3333, 0.5, 0.4458], ["Si", 0.5, 0.8333, 0.4458], ["Si", 0.5, 0.3333, 0.4458], ["Si", 0.6667, 0.6667, 0.4458], ["Si", 0.8333, 0.0, 0.4458], ["Si", 0.6667, 0.1667, 0.4458], ["Si", 0.8333, 0.5, 0.4458], ["Si", 0.0, 0.8333, 0.4458], ["Si", 0.0, 0.3333, 0.4458], ["C", 1.0, 0.5, 0.4318], ["C", 0.1667, 0.8333, 0.4318], ["C", 0.0, 0.0, 0.4318], ["C", 0.1667, 0.3333, 0.4318], ["C", 0.3333, 0.6667, 0.4318], ["C", 0.3333, 0.1667, 0.4318], ["C", 0.5, 0.5, 0.4318], ["C", 0.6667, 0.8333, 0.4318], ["C", 0.5, 1.0, 0.4318], ["C", 0.6667, 0.3333, 0.4318], ["C", 0.8333, 0.6667, 0.4318], ["C", 0.8333, 0.1667, 0.4318], ["Si", 1.0, 0.5, 0.3893], ["Si", 0.1667, 0.8333, 0.3893], ["Si", 0.0, 0.0, 0.3893], ["Si", 0.1667, 0.3333, 0.3893], ["Si", 0.3333, 0.6667, 0.3893], ["Si", 0.3333, 0.1667, 0.3893], ["Si", 0.5, 0.5, 0.3893], ["Si", 0.6667, 0.8333, 0.3893], ["Si", 0.5, 1.0, 0.3893], ["Si", 0.6667, 0.3333, 0.3893], ["Si", 0.8333, 0.6667, 0.3893], ["Si", 0.8333, 0.1667, 0.3893], ["C", 0.1667, 0.6667, 0.3751], ["C", 0.3333, 0.0, 0.3751], ["C", 0.1667, 0.1667, 0.3751], ["C", 0.3333, 0.5, 0.3751], ["C", 0.5, 0.8333, 0.3751], ["C", 0.5, 0.3333, 0.3751], ["C", 0.6667, 0.6667, 0.3751], ["C", 0.8333, 0.0, 0.3751], ["C", 0.6667, 0.1667, 0.3751], ["C", 0.8333, 0.5, 0.3751], ["C", 0.0, 0.8333, 0.3751], ["C", 0.0, 0.3333, 0.3751], ["H", 0.1667, 0.6667, 0.3511], ["H", 0.3333, 0.0, 0.3511], ["H", 0.1667, 0.1667, 0.3511], ["H", 0.3333, 0.5, 0.3511], ["H", 0.5, 0.8333, 0.3511], ["H", 0.5, 0.3333, 0.3511], ["H", 0.6667, 0.6667, 0.3511], ["H", 0.8333, 0.0, 0.3511], ["H", 0.6667, 0.1667, 0.3511], ["H", 0.8333, 0.5, 0.3511], ["H", 0.0, 0.8333, 0.3511], ["H", 0.0, 0.3333, 0.3511], ["Si", 0.9996, 0.5003, 0.0013], ["Si", 0.1672, 0.8376, 0.9999], ["Si", 0.999, 0.0, 0.9992], ["Si", 0.1687, 0.3327, 0.0003], ["Si", 0.3279, 0.6636, 0.9987], ["Si", 0.3313, 0.1687, 0.001], ["Si", 0.4999, 0.5013, 0.9996], ["Si", 0.6636, 0.836, 0.998], ["Si", 0.4974, 0.0, 0.0005], ["Si", 0.6713, 0.3365, 0.9999], ["Si", 0.8343, 0.6681, 0.0003], ["Si", 0.8342, 0.1688, 0.999], ["C", 0.1663, 0.6695, 0.0136], ["C", 0.3333, 0.0018, 0.0145], ["C", 0.1641, 0.1656, 0.0147], ["C", 0.3336, 0.5012, 0.0139], ["C", 0.4965, 0.8318, 0.0129], ["C", 0.5009, 0.3351, 0.0134], ["C", 0.6671, 0.6697, 0.0126], ["C", 0.8318, 0.9998, 0.0129], ["C", 0.6657, 0.1658, 0.0136], ["C", 0.8351, 0.5034, 0.0151], ["C", 0.9998, 0.8345, 0.0136], ["C", 0.0015, 0.3342, 0.0139], ["Si", 0.1669, 0.6675, 0.0563], ["Si", 0.3335, 0.0002, 0.0568], ["Si", 0.1657, 0.1663, 0.0567], ["Si", 0.3333, 0.5003, 0.0563], ["Si", 0.4995, 0.8328, 0.056], ["Si", 0.5002, 0.3337, 0.0562], ["Si", 0.6668, 0.6675, 0.056], ["Si", 0.8329, 0.9997, 0.0558], ["Si", 0.6664, 0.1663, 0.0562], ["Si", 0.8337, 0.5008, 0.0569], ["Si", 1.0, 0.8334, 0.0564], ["Si", 0.0002, 0.3331, 0.0564], ["C", 0.1667, 0.5, 0.0706], ["C", 0.3333, 0.8333, 0.0706], ["C", 0.1667, 1.0, 0.0706], ["C", 0.3333, 0.3333, 0.0706], ["C", 0.5, 0.6667, 0.0706], ["C", 0.5, 0.1667, 0.0706], ["C", 0.6667, 0.5, 0.0706], ["C", 0.8333, 0.8333, 0.0706], ["C", 0.6667, 1.0, 0.0706], ["C", 0.8333, 0.3333, 0.0706], ["C", 0.0, 0.6667, 0.0706], ["C", 0.0, 0.1667, 0.0706], ["Si", 0.1667, 0.5, 0.1131], ["Si", 0.3333, 0.8333, 0.1131], ["Si", 0.1667, 1.0, 0.1131], ["Si", 0.3333, 0.3333, 0.1131], ["Si", 0.5, 0.6667, 0.1131], ["Si", 0.5, 0.1667, 0.1131], ["Si", 0.6667, 0.5, 0.1131], ["Si", 0.8333, 0.8333, 0.1131], ["Si", 0.6667, 1.0, 0.1131], ["Si", 0.8333, 0.3333, 0.1131], ["Si", 0.0, 0.6667, 0.1131], ["Si", 0.0, 0.1667, 0.1131], ["C", 0.1667, 0.6667, 0.1273], ["C", 0.3333, 0.0, 0.1273], ["C", 0.1667, 0.1667, 0.1273], ["C", 0.3333, 0.5, 0.1273], ["C", 0.5, 0.8333, 0.1273], ["C", 0.5, 0.3333, 0.1273], ["C", 0.6667, 0.6667, 0.1273], ["C", 0.8333, 0.0, 0.1273], ["C", 0.6667, 0.1667, 0.1273], ["C", 0.8333, 0.5, 0.1273], ["C", 0.0, 0.8333, 0.1273], ["C", 0.0, 0.3333, 0.1273], ["Si", 0.1667, 0.6667, 0.1697], ["Si", 0.3333, 0.0, 0.1697], ["Si", 0.1667, 0.1667, 0.1697], ["Si", 0.3333, 0.5, 0.1697], ["Si", 0.5, 0.8333, 0.1697], ["Si", 0.5, 0.3333, 0.1697], ["Si", 0.6667, 0.6667, 0.1697], ["Si", 0.8333, 0.0, 0.1697], ["Si", 0.6667, 0.1667, 0.1697], ["Si", 0.8333, 0.5, 0.1697], ["Si", 0.0, 0.8333, 0.1697], ["Si", 0.0, 0.3333, 0.1697], ["C", 1.0, 0.5, 0.1837], ["C", 0.1667, 0.8333, 0.1837], ["C", 0.0, 0.0, 0.1837], ["C", 0.1667, 0.3333, 0.1837], ["C", 0.3333, 0.6667, 0.1837], ["C", 0.3333, 0.1667, 0.1837], ["C", 0.5, 0.5, 0.1837], ["C", 0.6667, 0.8333, 0.1837], ["C", 0.5, 1.0, 0.1837], ["C", 0.6667, 0.3333, 0.1837], ["C", 0.8333, 0.6667, 0.1837], ["C", 0.8333, 0.1667, 0.1837], ["Si", 1.0, 0.5, 0.2262], ["Si", 0.1667, 0.8333, 0.2262], ["Si", 0.0, 0.0, 0.2262], ["Si", 0.1667, 0.3333, 0.2262], ["Si", 0.3333, 0.6667, 0.2262], ["Si", 0.3333, 0.1667, 0.2262], ["Si", 0.5, 0.5, 0.2262], ["Si", 0.6667, 0.8333, 0.2262], ["Si", 0.5, 1.0, 0.2262], ["Si", 0.6667, 0.3333, 0.2262], ["Si", 0.8333, 0.6667, 0.2262], ["Si", 0.8333, 0.1667, 0.2262], ["C", 0.1667, 0.6667, 0.2403], ["C", 0.3333, 0.0, 0.2403], ["C", 0.1667, 0.1667, 0.2403], ["C", 0.3333, 0.5, 0.2403], ["C", 0.5, 0.8333, 0.2403], ["C", 0.5, 0.3333, 0.2403], ["C", 0.6667, 0.6667, 0.2403], ["C", 0.8333, 0.0, 0.2403], ["C", 0.6667, 0.1667, 0.2403], ["C", 0.8333, 0.5, 0.2403], ["C", 0.0, 0.8333, 0.2403], ["C", 0.0, 0.3333, 0.2403], ["H", 0.1667, 0.6667, 0.2644], ["H", 0.3333, 0.0, 0.2644], ["H", 0.1667, 0.1667, 0.2644], ["H", 0.3333, 0.5, 0.2644], ["H", 0.5, 0.8333, 0.2644], ["H", 0.5, 0.3333, 0.2644], ["H", 0.6667, 0.6667, 0.2644], ["H", 0.8333, 0.0, 0.2644], ["H", 0.6667, 0.1667, 0.2644], ["H", 0.8333, 0.5, 0.2644], ["H", 0.0, 0.8333, 0.2644], ["H", 0.0, 0.3333, 0.2644], ["O", 0.0132, 0.7831, 0.7077], ["O", 0.8057, 0.0846, 0.7631], ["O", 0.3171, 0.1562, 0.9644], ["O", 0.263, 0.2339, 0.7047], ["O", 0.989, 0.2647, 0.704], ["O", 0.5678, 0.9964, 0.8484], ["Al", 0.4318, 0.8532, 0.8274], ["Ga", 0.5302, 0.0512, 0.8866], ["O", 0.648, 0.8384, 0.9606], ["Al", 0.0046, 0.8265, 0.9336], ["Al", 0.641, 0.1791, 0.831], ["O", 0.1411, 0.0295, 0.8141], ["Al", 0.242, 0.5271, 0.8374], ["O", 0.5016, 0.352, 0.7513], ["O", 0.9544, 0.8473, 0.7707], ["O", 0.0144, 0.5024, 0.6525], ["Al", 0.1513, 0.3197, 0.8893], ["O", 0.2119, 0.4943, 0.9131], ["O", 0.7631, 0.774, 0.6971], ["O", 0.0081, 0.9973, 0.962], ["Al", 0.5286, 0.2667, 0.7838], ["O", 0.7006, 0.3552, 0.9648], ["O", 0.6264, 0.7177, 0.861], ["Al", 0.3422, 0.6363, 0.7252], ["O", 0.6308, 0.7877, 0.6519], ["O", 0.1217, 0.7195, 0.7558], ["O", 0.0222, 0.6673, 0.9219], ["O", 0.8096, 0.5618, 0.7447], ["O", 0.4161, 0.0955, 0.9114], ["Al", 0.8366, 0.3821, 0.7872], ["O", 0.1752, 0.8584, 0.9623], ["Ga", 0.5464, 0.6463, 0.8225], ["O", 0.9958, 0.5009, 0.9642], ["O", 0.3654, 0.1803, 0.6548], ["O", 0.4099, 0.7989, 0.7445], ["Al", 0.9264, 0.8157, 0.6759], ["O", 0.9776, 0.3811, 0.7634], ["Ga", 0.4037, 0.4106, 0.7237], ["O", 0.6992, 0.4872, 0.9183], ["O", 0.8298, 0.6725, 0.6515], ["O", 0.5222, 0.0038, 0.6503], ["Al", 0.9632, 0.9057, 0.8099], ["O", 0.4641, 0.8426, 0.9064], ["Al", 0.534, 0.3429, 0.6668], ["Al", 0.5998, 0.6436, 0.6768], ["O", 0.2814, 0.4721, 0.7465], ["O", 0.9858, 0.0209, 0.7167], ["O", 0.1138, 0.2688, 0.7965], ["Al", 0.0536, 0.9204, 0.7366], ["O", 0.861, 0.4105, 0.707], ["Ga", 0.8418, 0.2323, 0.7337], ["O", 0.1387, 0.3007, 0.6549], ["Al", 0.2434, 0.7551, 0.6722], ["O", 0.2695, 0.845, 0.8123], ["Al", 0.2805, 0.1172, 0.8878], ["Al", 0.2806, 0.8428, 0.7334], ["O", 0.7033, 0.2774, 0.7566], ["Al", 0.8567, 0.2125, 0.925], ["Ga", 0.776, 0.9306, 0.717], ["Al", 0.3302, 0.0196, 0.9454], ["O", 0.838, 0.1697, 0.9631], ["O", 0.4957, 0.6019, 0.9125], ["Al", 0.934, 0.3474, 0.6748], ["O", 0.477, 0.9879, 0.9624], ["Al", 0.7355, 0.4012, 0.8889], ["O", 0.6769, 0.3416, 0.6499], ["Ga", 0.9165, 0.1608, 0.7992], ["O", 0.1894, 0.6535, 0.7073], ["Al", 0.6885, 0.9119, 0.7808], ["Ga", 0.7952, 0.5702, 0.8232], ["Ga", 0.7666, 0.6897, 0.7613], ["Ga", 0.662, 0.6269, 0.9334], ["Al", 0.5786, 0.9288, 0.9382], ["O", 0.4986, 0.5105, 0.9624], ["O", 0.6856, 0.0739, 0.9133], ["O", 0.0062, 0.9947, 0.6574], ["Ga", 0.6673, 0.3812, 0.7257], ["O", 0.7639, 0.5415, 0.8636], ["O", 0.6967, 0.0483, 0.7093], ["O", 0.359, 0.9231, 0.6959], ["O", 0.6419, 0.2453, 0.8675], ["Ga", 0.3311, 0.1004, 0.6991], ["O", 0.3823, 0.2335, 0.8068], ["Al", 0.0832, 0.1794, 0.6867], ["O", 0.5362, 0.8025, 0.8036], ["O", 0.1507, 0.8235, 0.6522], ["Ga", 0.2418, 0.253, 0.8247], ["O", 0.196, 0.5652, 0.8011], ["O", 0.8357, 0.7784, 0.9098], ["O", 0.0074, 0.1943, 0.9137], ["O", 0.8188, 0.2439, 0.8146], ["O", 0.1871, 0.3263, 0.9636], ["O", 0.8323, 0.192, 0.6529], ["O", 0.3084, 0.6443, 0.9616], ["O", 0.5866, 0.4602, 0.699], ["Ga", 0.1472, 0.6001, 0.9349], ["O", 0.8566, 0.3728, 0.9127], ["Al", 0.7933, 0.7212, 0.8721], ["O", 0.3396, 0.0467, 0.8582], ["Al", 0.4814, 0.7135, 0.8852], ["O", 0.2831, 0.2949, 0.9152], ["O", 0.3285, 0.6839, 0.652], ["O", 0.9001, 0.7769, 0.8385], ["O", 0.5026, 0.0962, 0.8018], ["O", 0.84, 0.6703, 0.9621], ["Al", 0.1312, 0.1567, 0.9387], ["Al", 0.1318, 0.6875, 0.7941], ["Al", 0.154, 0.4239, 0.7748], ["O", 0.6895, 0.8046, 0.7511], ["O", 0.2064, 0.2092, 0.8647], ["O", 0.4528, 0.5943, 0.7039], ["O", 0.5371, 0.1994, 0.6998], ["O", 0.3665, 0.699, 0.8531], ["O", 0.5116, 0.4895, 0.6505], ["O", 0.6818, 0.6275, 0.7993], ["Al", 0.5581, 0.0471, 0.6868], ["O", 0.3711, 0.4773, 0.8257], ["O", 0.2448, 0.9962, 0.7361], ["Ga", 0.9868, 0.6036, 0.7238], ["O", 0.1447, 0.0037, 0.9164], ["Al", 0.8429, 0.4924, 0.9421], ["Al", 0.3142, 0.041, 0.8192], ["Al", 0.3407, 0.4675, 0.9366], ["O", 0.9464, 0.5685, 0.803], ["O", 0.6823, 0.3728, 0.8083], ["O", 0.1116, 0.3915, 0.8576], ["O", 0.8357, 0.9669, 0.8087]]}, "definitions": "The barrier for holes is the channel's valence edge less the insulator's, and that for electrons is the insulator's conduction edge less the channel's. By our own rule, the glass's valence edge passes over one filled level for every 20 anions, which in oxides usually puts it 0.2 to 0.7 eV under the highest, and with nitrogen can put it further. Its conduction edge passes over up to as many empty levels that are spread over fewer than ten atoms.", "run_times": ["r²SCAN and HSE06 on the channel's crystal (8 atoms): 8 s on 16 vCPUs (Intel Xeon).", "melt, quench and vibrations of the glass with PET-MAD, 6 runs (125 atoms): 1,809 to 3,033 s each on 4 vCPUs (AMD EPYC, Intel Xeon).", "r²SCAN relaxation of the glass in the DFT code, 6 runs (125 atoms): 130 to 569 s each on 16 vCPUs (AMD EPYC).", "levels of the glass in the DFT code, once with HSE06 and twice with dielectric-dependent PBE0, 6 runs (125 atoms): 205 to 572 s each on 16 vCPUs (AMD EPYC, Intel Xeon).", "melt and quench of the insulator on the channel with PET-MAD, 10 runs (295 atoms): 1,167 to 4,394 s each on 16 vCPUs (AMD EPYC).", "r²SCAN relaxation of the stack in the DFT code, 10 runs (391 atoms): 156 to 462 s each on 16 vCPUs (AMD EPYC, Intel Xeon)."]}